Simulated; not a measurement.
{"formula": "PuHCl", "space_group": "R-3m", "property": "effective masses", "method": {"name": "r²SCAN+rVV10 without spin–orbit coupling or phonons, as the bare bands' conductivity masses, averaged over each edge's carriers at 300 K", "program": "The DFT code and BoltzTraP2 26.3.1"}, "notes": ["A carrier's mass is the harmonic mean over directions.", "The distance to the next band is the least at one k-point, among the states within 0.1 eV of the edge.", "The moments are held in their order, which a real crystal may have lost at 300 K. Another order, even of nearly the same energy, can halve or double a heavy mass.", "Values are capped at 50 mₑ. A heavier mass is only rough, and the interpolation's noise can make it far too light.", "In reality an actinide's 5f bands are much changed by spin–orbit coupling and by correlation, which are left out, so the figures for any edge that is made of them are only a rough guide.", "Coordinates of k are in the reciprocal axes of the conventional cell.", "The remaining notes are on the crystal's structure and ground state.", "A partly filled 5f shell has several states in r²SCAN, and a calculation can end in one that is up to 0.1 eV per atom above the lowest, with another gap and another ranking of the magnetic orders.", "r²SCAN puts the filled 5f levels of plutonium too high and the empty ones too low, so the real gap may be much wider than r²SCAN's.", "r²SCAN+rVV10 can choose the wrong magnetic order, or give one to a crystal that really has none."], "caution": "Some of these results are doubtful; see the notes after them.", "structure": {"cell": {"a": 3.857, "c": 27.849}, "sites": [["Pu", "6c", 0, 0, 0.1144], ["H", "6c", 0, 0, 0.196], ["Cl", "6c", 0, 0, 0.3852]], "relaxed_in": "r²SCAN+rVV10", "starting_structure": "a calculated one, made by putting other elements into a structure from the Materials Project or the Crystallography Open Database and relaxing it with the learned potential PET-OMat"}, "values": {"electron_mass_mₑ": 13, "electron_masses_by_direction_mₑ": {"in the ab plane": 8.6, "along c": "over 50"}, "electron_density_of_states_mass_mₑ": 27, "effective_density_of_conduction_states_at_300_K_per_cm3": 3.4e+21, "conduction_bottom_at": "zone-boundary point k = (0, 0.5, 1)", "distance_to_the_next_conduction_band_of_its_spin_eV": 0.09, "hole_mass_mₑ": 3.2, "hole_masses_by_direction_mₑ": {"in the ab plane": 2.1, "along c": "over 50"}, "hole_density_of_states_mass_mₑ": 7.1, "effective_density_of_valence_states_at_300_K_per_cm3": 4.7e+20, "valence_top_at": "near k = (0.33, 0.33, 0)", "distance_to_the_next_valence_band_of_its_spin_eV": 0.41}, "ground_state": {"method": "r²SCAN+rVV10", "program": "dft", "energy_above_hull_meV_per_atom": 40, "magnetic_order": "antiferromagnetic"}, "notes_on_the_results": {"notes": ["Electrons, whose edge lies at the zone-boundary point k = (0, 0.5, 1): 8.60 mₑ in the ab plane and 950 along c, with a harmonic mean of 12.8. Their density-of-states mass, with all bands and valleys, is 26.6 mₑ. At the edge's own wavevector, the next band of its spin lies 0.16 eV higher. Among the states within 0.1 eV of the edge, that vertical distance falls to about 0.09 eV.", "Holes, whose edge lies at a point near k = (0.33, 0.33, 0): 2.14 mₑ in the ab plane and 12000 along c, with a harmonic mean of 3.21. Their density-of-states mass, with all bands and valleys, is 7.06 mₑ. At the edge's own wavevector, the next band of its spin lies 0.51 eV lower. Among the states within 0.1 eV of the edge, that vertical distance falls to about 0.41 eV.", "HSE06 puts the conduction bottom near k = (0.38, 0, 0), so the electrons' masses may differ from these.", "HSE06 puts the valence top at zone-boundary point k = (0, 0, 1.5), so the holes' masses may differ from these.", "The gap of these bands, 0.40 eV, is well under HSE06's, 1.05, so their edges may be other states than the real ones, or have other shapes.", "The remaining notes are on the crystal's structure and ground state.", "The ground state's moments on plutonium are the spins alone, without the orbital moments that spin–orbit coupling brings. The real moments on plutonium, and their order, may be quite different, or they may vanish."], "on_the_method": {"known_error": "We have no test on magnets or on bands as narrow as its electrons' and holes', whose masses depend strongly on the functional, and whose real carriers often hop as small polarons."}}, "run_times": {"this_property": ["r²SCAN+rVV10 single point with band energies, 4 runs (6 atoms, 432 k-points, spin-polarised): from 26 s (bands at 60 k-points) to 51 s (bands at 280 k-points) on 16 vCPUs (Intel Xeon), summing to 2.6 min.", "r²SCAN+rVV10 single point with band energies (6 atoms, 432 k-points, bands at 1 k-point, spin-polarised): 70 s on 4 vCPUs (Intel Xeon).", "BoltzTraP2, band interpolation and Boltzmann transport (6 atoms, 8 bands, 300 irreducible k-points): 8 s on 4 vCPUs (AMD EPYC).", "Together these used 47 vCPU-minutes."]}}